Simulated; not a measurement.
{"what": "The passage of one Zr atom through monolayer 1H-WS₂ with a vacancy of one W and all its six S neighbours.", "series": ["Metals through monolayer 1H-WS₂ with a vacancy of one W and all its six S neighbours (the metal changes)", "Zr through openings in monolayer 1H-WS₂ (the opening changes)"], "method": "Plane-wave PAW DFT in our DFT code, with a smooth cutoff about 330 eV, Gaussian smearing of 0.01 eV, a dipole correction and a search for lower electronic states at each minimum and top. Structures, and every value that names no other method, are from r²SCAN+rVV10 on Γ alone, at its own lattice constant. The values of HSE06+rVV10, rev-vdW-DF2, RPBE are single points at those structures, and not their own minima or saddles. HSE06's rVV10 has our DFT code's own fitted damping. RPBE has no dispersion. Each value under energies includes the change that r²SCAN+rVV10 gave on a Γ-centred 3×3 k-mesh. The periodic cell is neutral, with one guest, and the sheet free-standing, with no substrate, metal film or field. Energies are static, with no zero-point or thermal terms, and with collinear spin and no spin–orbit coupling.", "search": "The learned potential PET-MAD-S 1.6 proposed the structures: it dropped the atom on up to ten spots of each face (or of one, where they're alike) and put it at 16 random places in the sheet, all within 3.8 Å of the defect's middle, and relaxed 1 way through, of which 1 had its minima relaxed in DFT. The minima and tops given here were then relaxed in r²SCAN+rVV10, with every atom free and the cell fixed, the tops by a climbing elastic band. The atom was also dropped into the widest channel in r²SCAN+rVV10 itself. The path is the lowest over all those hops, which may be joined through copies by symmetry. Hops that looked far lower than the highest weren't climbed. No path was tried on which the atom stays behind in place of one of the sheet's, so a lower route may exist.", "lab_check": "The barriers are unchecked, as we found no measured one for a metal's passage through a known opening. Against related measurements, mostly on supported sheets or bulk crystals, r²SCAN+rVV10 missed two of our marks. Taking a top under the free atom's energy plus 0.3 eV as passable, it gave 4 of 5 reported outcomes (3 of them inferred with DFT's help), but not the only one that was blocked, Au at bilayer silica. For K on graphene it gave a binding 46% (0.46 eV) stronger, and a height just over 7% lower, than those on graphite, against marks of 25% and 7%. It met our marks on 6 bond lengths in graphene's holes (1.2% off on average; 4 are EXAFS fits of N-doped carbon powders) and on adatoms' sites and magnetism (5 of 6 right, but not Co's site).", "known_errors": "The search can miss a lower path or minimum. A second one, with other random starts and twice the effort, moved 5 of 58 random cases' barriers by over 0.1 eV: one down by 0.4 eV (53%), and four up by 8 to 14%. Another learned potential led DFT to a barrier over 0.1 eV lower in 2 of 27 (by 4 to 5%), and to such a deeper minimum in 1 of 28 (by 7% of its binding). Cells about twice as large moved 10 barriers by 0.05 eV on average (1.5% of their mean, but 45% of the smallest), and their binding energies by up to 7%, though the cases that depend most on the k-mesh weren't among them. In 4 cases VASP, on the same structures, differed by up to 0.02 eV in the barrier (at most 8%) and up to 0.13 eV in the binding energy (29% of that one).", "definitions": "A minimum counts if the guest has pulled none of the sheet's atoms from its place and lies within 4.6 Å of the defect's axis, or else only where no other was found. A landing is the lowest such one that an atom dropped from that side relaxed into, which can lie within the sheet, or at which the proposed paths stopped at over 2.1 Å from the middle on that side, if the way from there has the same top. A barrier is the path's top over that landing, so it leaves out the energy to get away again afterwards. The binding energy is the free atom's and the empty sheet's, less that of the deepest minimum that counts, which needn't lie on the path. A height is over the sheet's middle plane, as that lies about the atom. The solid metal is hcp Zr.", "empty_sheet": {"cell": "W26S48", "unstrained_lattice_constant_A": 3.17, "faces_are_alike": true, "widest_straight_channel_radius_to_the_nuclei_A": 3.11, "cell_moment_muB": {"r²SCAN+rVV10": 4.0, "HSE06+rVV10": 4.0, "rev-vdW-DF2": 2.0, "RPBE": 4.0}, "highest_filled_and_lowest_empty_level_from_the_upper_vacuum_eV": {"r²SCAN+rVV10": [-5.6, -5.21], "HSE06+rVV10": [-5.9, -5.0]}, "about": "This is the lowest form that was found from starts near the plain cut. One whose atoms have hopped to other sites could be lower.", "largest_move_as_the_opening_relaxed_A": 0.34}, "free_atom_moment_muB": {"r²SCAN+rVV10": 4.0, "HSE06+rVV10": 4.0, "rev-vdW-DF2": 2.0, "RPBE": 2.0}, "outcome": "In r²SCAN+rVV10 the opening holds the atom 6.8 eV more tightly than the perfect sheet does, so getting away costs more than passing.", "energies": {"barrier_from_above_eV": {"r²SCAN+rVV10": 0.33, "HSE06+rVV10": 0.25, "rev-vdW-DF2": 0.23, "RPBE": 0.3}, "binding_energy_eV": {"r²SCAN+rVV10": 9.07, "HSE06+rVV10": 9.23, "rev-vdW-DF2": 9.42, "RPBE": 8.7}, "top_over_the_free_atom_eV": {"r²SCAN+rVV10": -8.74, "HSE06+rVV10": -8.99, "rev-vdW-DF2": -9.19, "RPBE": -8.39}, "deepest_minimum_over_the_solid_metal_eV": {"r²SCAN+rVV10": -3.11}, "top_over_the_solid_metal_eV": {"r²SCAN+rVV10": -2.78}, "deepest_minimum_over_an_adatom_on_the_perfect_sheet_eV": {"r²SCAN+rVV10": -6.84, "HSE06+rVV10": -6.89, "rev-vdW-DF2": -6.92, "RPBE": -6.94}, "top_over_an_adatom_on_the_perfect_sheet_eV": {"r²SCAN+rVV10": -6.51, "HSE06+rVV10": -6.64, "rev-vdW-DF2": -6.7, "RPBE": -6.64}}, "agreement": {"barrier_from_above": "The 4 functionals span 0.10 eV (30% of r²SCAN+rVV10's value), and agree on the sign.", "binding_energy": "The 4 functionals span 0.72 eV (8% of r²SCAN+rVV10's value), and agree on the sign.", "top_over_the_free_atom": "The 4 functionals span 0.80 eV (9% of r²SCAN+rVV10's value), and agree on the sign."}, "rates": {"about": "log₁₀ of the passages a second of an atom at the upper landing, by Arrhenius's law with an assumed, and not calculated, attempt frequency of 10¹³ per second. It leaves out getting away on the far side, and the atom's leaving by easier ways.", "at_100_C": {"r²SCAN+rVV10": 8.5, "HSE06+rVV10": 9.6, "rev-vdW-DF2": 9.9, "RPBE": 8.9, "spread_in_decades": 1.4}, "at_400_C": {"r²SCAN+rVV10": 10.5, "HSE06+rVV10": 11.1, "rev-vdW-DF2": 11.3, "RPBE": 10.8, "spread_in_decades": 0.7}}, "landing_from_above": {"height_A": 0.82, "nearest_neighbours_A": {"W": [3.1, 3.1, 3.1, 3.1, 3.1, 3.1]}, "guest_hirshfeld_moment_muB": 0.13, "guest_bader_charge_e": 1.4, "largest_move_of_a_sheet_atom_A": 0.17, "cell_moment_muB": {"r²SCAN+rVV10": 2.0, "HSE06+rVV10": 2.0, "rev-vdW-DF2": 2.0, "RPBE": 2.0}, "highest_filled_and_lowest_empty_level_from_the_upper_vacuum_eV": {"r²SCAN+rVV10": [-5.56, -5.26], "HSE06+rVV10": [-5.73, -5.22]}}, "top_of_the_path": {"height_A": 0.0, "nearest_neighbours_A": {"W": [3.03, 3.03, 3.03, 3.03, 3.03, 3.03]}, "guest_hirshfeld_moment_muB": 0.3, "guest_bader_charge_e": 1.31, "largest_move_of_a_sheet_atom_A": 0.13, "cell_moment_muB": {"r²SCAN+rVV10": 2.0, "HSE06+rVV10": 2.0, "rev-vdW-DF2": 2.0, "RPBE": 2.0}, "highest_filled_and_lowest_empty_level_from_the_upper_vacuum_eV": {"r²SCAN+rVV10": [-5.76, -5.54], "HSE06+rVV10": [-6.0, -5.52]}, "energy_of_bending_the_sheet_alone_eV": 0.35}, "path": {"about": "From above to below, in r²SCAN+rVV10, without the finer mesh. Energies count from the landing from above, and the images' include the smearing's entropy.", "steps": [{"minimum_eV": 0.0, "height_A": 0.82, "nearest_neighbours_A": {"W": [3.1, 3.1, 3.1, 3.1, 3.1, 3.1]}}, {"hop": "climbed", "top_eV": 0.36, "images_height_A": [0.82, 0.46, 0.0, -0.44, -0.81], "images_eV": [0.0, 0.22, 0.36, 0.23, 0.0], "images_cell_moment_muB": [2.0, 2.0, 2.0, 2.0, 2.0]}, {"minimum_eV": 0.0, "height_A": -0.82, "nearest_neighbours_A": {"W": [3.1, 3.1, 3.1, 3.1, 3.1, 3.1]}}], "crosses_this_far_from_the_axis_A": 0.0}, "structures": {"about": "Cartesian positions in Å, from r²SCAN+rVV10, of the guest and of 24 of the sheet's atoms about its way.", "cell": [[14.265, 8.236, 0.0], [-14.265, 8.236, 0.0], [0.0, 0.0, 17.0]], "empty": ["W 3.11 -0.20 0.00", "S 4.69 -0.93 1.57", "S 4.69 -0.93 -1.57", "S -2.88 1.66 1.50", "S -2.88 1.66 -1.50", "W -1.35 2.82 0.00", "S -1.54 4.54 1.58", "S -1.54 4.54 -1.58", "W 1.37 2.82 0.00", "S 2.90 1.68 1.51", "S 2.90 1.68 -1.51", "S 1.55 4.55 1.58", "S 1.55 4.55 -1.58", "W -1.76 -2.60 0.00", "S -0.01 -3.35 1.51", "S -0.01 -3.35 -1.51", "W 1.73 -2.59 0.00", "S 3.15 -3.60 1.57", "S 3.15 -3.60 -1.57", "S -3.16 -3.61 1.58", "S -3.16 -3.61 -1.58", "S -4.70 -0.94 1.58", "S -4.70 -0.94 -1.58", "W -3.11 -0.24 0.00"], "landing_from_above": ["Zr 0.00 0.00 0.80", "W 2.98 -0.15 -0.04", "S 4.63 -0.90 1.53", "S 4.66 -0.91 -1.57", "S -2.80 1.62 1.58", "S -2.95 1.70 -1.56", "W -1.36 2.66 -0.04", "S -1.54 4.46 1.53", "S -1.54 4.49 -1.57", "W 1.36 2.66 -0.04", "S 2.80 1.62 1.58", "S 2.95 1.70 -1.56", "S 1.54 4.46 1.53", "S 1.54 4.49 -1.57", "W -1.62 -2.51 -0.04", "S 0.00 -3.24 1.58", "S 0.00 -3.40 -1.56", "W 1.62 -2.51 -0.04", "S 3.09 -3.56 1.53", "S 3.12 -3.58 -1.57", "S -3.09 -3.56 1.53", "S -3.12 -3.58 -1.57", "S -4.63 -0.90 1.53", "S -4.66 -0.91 -1.57", "W -2.98 -0.15 -0.04"], "top_of_the_path": ["Zr 0.00 0.00 0.00", "W 3.02 -0.16 0.00", "S 4.66 -0.92 1.56", "S 4.66 -0.92 -1.56", "S -2.91 1.68 1.55", "S -2.91 1.68 -1.55", "W -1.37 2.70 0.00", "S -1.53 4.49 1.56", "S -1.53 4.49 -1.56", "W 1.37 2.70 0.00", "S 2.91 1.68 1.55", "S 2.91 1.68 -1.55", "S 1.53 4.49 1.56", "S 1.53 4.49 -1.56", "W -1.65 -2.54 0.00", "S 0.00 -3.36 1.55", "S 0.00 -3.36 -1.55", "W 1.65 -2.54 0.00", "S 3.12 -3.57 1.56", "S 3.12 -3.57 -1.56", "S -3.12 -3.57 1.56", "S -3.12 -3.57 -1.56", "S -4.66 -0.92 1.56", "S -4.66 -0.92 -1.56", "W -3.02 -0.16 0.00"]}, "run_times": ["relaxation with r²SCAN+rVV10 in our DFT code (3 atoms): 5 s on 8 vCPUs (AMD EPYC).", "starting structures, relaxed by the learned potential PET-MAD-S 1.6 (74 atoms): 61 s on 4 vCPUs (AMD EPYC).", "r²SCAN+rVV10 relaxations in our DFT code, with searches for lower electronic states, 22 runs (74 to 75 atoms): 188 to 836 s each on 16 vCPUs (AMD EPYC, AMD EPYC 9755, Intel Xeon).", "a search for resting places and paths, by the learned potential PET-MAD-S 1.6 (75 atoms): 273 s on 8 vCPUs (AMD EPYC).", "r²SCAN+rVV10 climbing elastic band in our DFT code, with a search for lower electronic states at its top (75 atoms): 426 s on 16 vCPUs (AMD EPYC).", "single points in our DFT code, with searches for lower electronic states, by r²SCAN+rVV10, rev-vdW-DF2, RPBE, 4 runs (1 to 75 atoms): 140 to 724 s each on 16 vCPUs (AMD EPYC, Intel Xeon).", "HSE06+rVV10 single point in our DFT code, started from r²SCAN+rVV10's, with searches for lower electronic states, 2 runs (75 atoms): 34 to 38 s each on one H100.", "single points in our DFT code, with searches for lower electronic states, by r²SCAN+rVV10 (74 atoms): 158 s on 16 vCPUs (AMD EPYC).", "HSE06+rVV10 single point in our DFT code, started from r²SCAN+rVV10's, with searches for lower electronic states, 2 runs (1 to 74 atoms): 24 to 67 s each on one H200.", "r²SCAN+rVV10 single points of the free atom in our DFT code, from 2 starts of its spin, with searches for lower electronic states (1 atoms): 160 s on 8 vCPUs (Intel Xeon).", "rev-vdW-DF2 single points of the free atom in our DFT code, from 2 starts of its spin, with searches for lower electronic states (1 atoms): 64 s on 8 vCPUs (AMD EPYC).", "RPBE single points of the free atom in our DFT code, from 2 starts of its spin, with searches for lower electronic states (1 atoms): 135 s on 8 vCPUs (Intel Xeon).", "HSE06+rVV10 single points of the free atom in our DFT code, from 2 starts of its spin, with searches for lower electronic states (1 atoms): 110 s on 8 vCPUs (AMD EPYC).", "r²SCAN+rVV10 relaxation of the solid metal in our DFT code (2 atoms): 32 s on 8 vCPUs (Intel Xeon)."]}